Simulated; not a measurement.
{"formula": "BaAgAuGeSe4", "space_group": "C2", "property": "Seebeck coefficient against doping and temperature", "of": {"carriers": "holes"}, "method": {"name": "Boltzmann equation at a constant relaxation time, on r²SCAN's bands with spin–orbit coupling and without rVV10", "program": "The DFT code and BoltzTraP2 26.3.1", "known_error": "In our tests on 18 doped crystals with gaps under 1 eV in r²SCAN, it missed 76 measured coefficients by 24 μV/K in the median, and nine in ten by under 100."}, "notes": ["BoltzTraP2 interpolated the bands from 194 k-points that symmetry leaves distinct, and misses further points near the edges by about 1 meV.", "The undoped values hang on the gap, and the coefficient above all on the assumption that electrons and holes have the same relaxation time. At 300 K they hold only for a perfect crystal, since a real one's defects can outnumber so few carriers.", "Each mass is that of one parabolic band with as many holes and the same conductivity or Seebeck coefficient. Those are of the holes alone, and count the undoped crystal's own among them.", "The values without an axis are for grains of all orientations side by side. In so low a symmetry the axes are the conductivity's principal ones, which are found anew at each doping and temperature.", "While one sign of carrier conducts, the coefficient depends on how the relaxation time changes with energy, and not on its length. The second set of values has scattering in proportion to the density of states, which in doped crystals missed measurements by more, nearly always falling short, and sometimes had the wrong sign.", "The highest power factor is sought among the dopings of 10¹⁷ to 10²¹ per cm³ that give the coefficient the carriers' own sign, and leave the Fermi level within 0.5 eV of the gap.", "Doping only moves the Fermi level in the static crystal's bands, which is crude at 10²¹ per cm³. Phonon drag and polarons are left out, and whether the crystal can be so doped or so heated isn't calculated.", "The remaining notes are on the crystal's structure and ground state.", "r²SCAN+rVV10 puts Cu's and Ag's filled d levels too high, so such a compound's gap is typically 0.6 to 1.1 eV too narrow, and can close."], "caution": "Some of these results are doubtful; see the notes after them.", "structure": {"cell": {"a": 9.983, "b": 8.336, "c": 6.89, "beta": 131.18}, "sites": [["Ag", "2a", 0, 0, 0], ["Ba", "2b", 0, 0.6793, 0.5], ["Au", "2a", 0, 0.3456, 0], ["Ge", "2b", 0, 0.175, 0.5], ["Se", "4c", 0.1827, 0.3394, 0.8778], ["Se", "4c", 0.1869, 0.0111, 0.4899]], "relaxed_in": "r²SCAN+rVV10", "starting_structure": "a calculated one from the Open Quantum Materials Database"}, "values": {"net_doping_per_cm3": [1e+18, 1e+19, 1e+20, 1e+21], "seebeck_coefficient_microvolt_per_K": {"300 K": [394, 203, 60, null], "600 K": [292, 281, 112, null], "900 K": [77, 247, 151, null]}, "seebeck_coefficient_with_scattering_by_density_of_states_microvolt_per_K": {"300 K": [349, 164, 37, null], "600 K": [298, 238, 75, null], "900 K": [141, 228, 105, null]}, "seebeck_coefficient_by_axis_microvolt_per_K": {"best conducting": {"300 K": [393, 202, 60, null], "600 K": [370, 281, 110, null], "900 K": [195, 280, 149, null]}, "second": {"300 K": [390, 200, 59, null], "600 K": [221, 276, 109, null], "900 K": [-2, 213, 149, null]}, "third": {"300 K": [399, 208, 64, null], "600 K": [219, 286, 118, null], "900 K": [-21, 214, 158, null]}}, "conductivity_over_relaxation_time_1e18_per_ohm_m_s": {"300 K": [0.066, 0.67, 6.4, null], "600 K": [0.1, 0.65, 6.2, null], "900 K": [0.47, 0.78, 6.0, null]}, "conductivity_over_relaxation_time_by_axis_1e18_per_ohm_m_s": {"best conducting": {"300 K": [0.11, 1.1, 10, null], "600 K": [0.14, 1.0, 9.7, null], "900 K": [0.6, 1.2, 9.3, null]}, "second": {"300 K": [0.053, 0.53, 4.9, null], "600 K": [0.085, 0.51, 4.7, null], "900 K": [0.42, 0.63, 4.5, null]}, "third": {"300 K": [0.041, 0.41, 4.3, null], "600 K": [0.071, 0.43, 4.3, null], "900 K": [0.38, 0.55, 4.2, null]}}, "undoped_seebeck_coefficient_microvolt_per_K": {"300 K": 90, "600 K": 49, "900 K": 37}, "undoped_seebeck_coefficient_with_scattering_by_density_of_states_microvolt_per_K": {"300 K": 204, "600 K": 122, "900 K": 114}, "undoped_seebeck_coefficient_by_axis_microvolt_per_K": {"best conducting": {"300 K": 400, "600 K": 224, "900 K": 165}, "second": {"300 K": -104, "600 K": -65, "900 K": -42}, "third": {"300 K": -130, "600 K": -77, "900 K": -63}}, "undoped_conductivity_over_relaxation_time_1e18_per_ohm_m_s": {"300 K": 0.00063, "600 K": 0.073, "900 K": 0.46}, "undoped_conductivity_over_relaxation_time_by_axis_1e18_per_ohm_m_s": {"best conducting": {"300 K": 0.00075, "600 K": 0.088, "900 K": 0.56}, "second": {"300 K": 0.00064, "600 K": 0.071, "900 K": 0.42}, "third": {"300 K": 0.0005, "600 K": 0.06, "900 K": 0.38}}, "undoped_carriers_of_each_sign_per_cm3": {"300 K": 5300000000000000.0, "600 K": 6.2e+17, "900 K": 4.2e+18}, "fermi_level_below_the_valence_band_top_eV": {"300 K": [-0.05, 0.02, 0.17, null], "600 K": [-0.15, -0.03, 0.15, null], "900 K": [-0.17, -0.09, 0.13, null]}, "conductivity_mass_in_electron_masses": {"300 K": [0.42, 0.42, 0.44, null], "600 K": [0.43, 0.43, 0.45, null], "900 K": [0.45, 0.45, 0.47, null]}, "seebeck_mass_in_electron_masses": {"300 K": [0.46, 0.46, 0.44, null], "600 K": [0.45, 0.45, 0.44, null], "900 K": [0.45, 0.45, 0.45, null]}, "highest_power_factor_over_relaxation_time_1e10_W_per_m_K2_s": {"300 K": 3.0, "600 K": 8.0, "900 K": 14}, "doping_at_that_power_factor_per_cm3": {"300 K": 2e+19, "600 K": 6e+19, "900 K": 1e+20}, "seebeck_coefficient_at_that_power_factor_microvolt_per_K": {"300 K": 138, "600 K": 141, "900 K": 143}, "gap_of_these_bands_eV": 0.39}, "ground_state": {"method": "r²SCAN+rVV10", "program": "dft", "energy_above_hull_meV_per_atom": 9, "magnetic_order": "none"}, "notes_on_the_results": {"notes": ["The undoped crystal's own electrons and holes change the coefficient by 10 μV/K or more up to 10¹⁸ per cm³ at 600 K and up to 10¹⁹ at 900 K, and the second set's often at heavier doping and lower temperature too. Those values hang on the gap, and on giving electrons and holes the same relaxation time. r²SCAN usually makes a gap too narrow. HSE06 gives these bands a gap of 0.81 eV.", "The bands have a gap of 0.39 eV, against a gap of 0.40 eV without spin–orbit coupling.", "Within 0.3 eV of their top, the valence bands have maxima at the zone-boundary point k = (0, 1, 0) (one valley). Here k is in the reciprocal axes of the conventional cell. Valleys with a barrier of under 15 meV between them count as one.", "A null Seebeck coefficient at one doping is where the Fermi level would lie over 0.5 eV beyond the gap, which wasn't calculated."]}, "run_times": {"this_property": ["r²SCAN single point, 2 runs (8 atoms): 13 s (45 k-points) and 34 s (180 k-points) on 4 vCPUs (AMD EPYC).", "r²SCAN single point with band energies (8 atoms, 96 k-points, bands at 150 k-points): 18 s on 16 vCPUs (AMD EPYC).", "r²SCAN single point with band energies (8 atoms, 96 k-points, bands at 5 k-points): 22 s on 4 vCPUs (AMD EPYC).", "r²SCAN+SOC single point with band energies, 3 runs (8 atoms, 100 k-points): from 37 s (bands at 74 k-points) to 45 s (bands at 89 k-points) on 16 vCPUs (AMD EPYC), summing to 2.0 min.", "BoltzTraP2, band interpolation and Boltzmann transport (8 atoms, 4 bands, 194 irreducible k-points): 4 s on 4 vCPUs (AMD EPYC).", "BoltzTraP2, band interpolation and search for valleys (8 atoms, 4 bands, 194 irreducible k-points): 3 s on 4 vCPUs (AMD EPYC).", "Together these used 42 vCPU-minutes."]}}